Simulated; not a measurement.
{"formula": "VPd2Au6", "space_group": "C2/m", "property": "altermagnetism and spin splitting", "method": {"name": "r²SCAN", "program": "dft", "known_error": "Its classing of a given order agreed with a second analysis for all 137 antiferromagnets in our tests, so it is as sure as the calculated order and structure."}, "notes": ["The values leave out spin–orbit coupling.", "The remaining notes are on the crystal's structure and ground state.", "r²SCAN can give a metal moments that are too large, or that the real one lacks, and can choose the wrong order."], "values": {"is_altermagnet": false, "largest_spin_moment_within_a_sphere_μB": 2.25}, "structure": {"cell": {"a": 12.267, "b": 3.976, "c": 6.479, "beta": 108.51}, "sites": [["V", "2a", 0, 0, 0], ["Pd", "4i", 0.4467, 0, 0.673], ["Au", "4i", 0.108, 0, 0.6705], ["Au", "4i", 0.2202, 0, 0.3336], ["Au", "4i", 0.3395, 0, 0.9964]], "relaxed_in": "r²SCAN", "starting_structure": "a calculated one from the Alexandria database"}, "ground_state": {"method": "r²SCAN", "program": "dft", "energy_above_hull_meV_per_atom": 4, "magnetic_order": "antiferromagnetic"}, "notes_on_the_results": {"notes": ["In the calculated order, spins are opposed in all of the V–V pairs at 3.98 Å. The real crystal's pattern can be another.", "It isn't an altermagnet, since a translation takes one spin's atoms to the other's, which makes the two spins' bands the same at every k-point. None of the orders that were searched is one."]}}